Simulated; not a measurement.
{"material": "amorphous Be₀.₆Ga₀.₄O₁.₂ on 4H-SiC", "family": "amorphous insulators on GaN and silicon carbide", "design": {"channel": "4H-SiC", "host": "Be", "guest": "Ga", "share": 0.4, "nitrogen": 0}, "what": "one periodic stack of amorphous Be₀.₆Ga₀.₄O₁.₂ and 4H-SiC(0001), with two interfaces", "formula": "Be36Ga24C120H24O84Si120", "method": "Quenched from the melt with the learned potential PET-MAD, and partly relaxed in r²SCAN with the channel's inner planes held. The barriers use this stack's line-up, HSE06 edges for the channel, and dielectric-dependent PBE0 edges for the vibrating glass. The channel is two mirrored halves, whose backs are capped with hydrogen and face each other across a gap.", "check_against_measurements": {"summary": "Barriers for holes were compared with 18 photoemission values from three groups, mostly of simple oxides on GaN. A change of insulator within one group's values was 0.63 eV off, against 1.03 eV for predicting no change, but among the metal oxides alone it was hardly better than predicting no change. Barriers for electrons failed the same check (1.6 eV off, no better than no change), and oxynitrides, the interface's own dipole and the other properties are unchecked.", "properties": {"barrier for holes": {"bar": "missed, with an error in a change of 0.63 eV, where 0.5 was allowed and predicting no change gives 1.03", "least_change_taken_as_resolved": "0.65 eV"}}, "failed": {"barrier for electrons": "an error in a change of 1.63 eV, against a bar of 0.50 and 1.60 for predicting no change"}}, "known_limit": "Against 12 measured cases on GaN and SiC, ten of this method's conduction edges were within about 0.8 eV, as often high as low. MgO's was about 3 eV too low, and that of an oxide of Al and Ti 1.5 eV too high. So a change in the barrier for electrons between insulators was no better than predicting none.", "caveats": ["By our own rule, a cell is partly crystallised if its cations' strongest Bragg peak is over half a perfect crystal's. Glassy ones have 0.15 to 0.4 of it, and some lie between.", "The hybrid's gaps of these glasses can miss those of real films by about 2 eV either way. Silica's is 9.9 eV against a measured 8.9 (Afanas'ev and Stesmans, 2000), and MgO's barriers on GaN are 2.3 eV for holes and 0.1 for electrons, against a measured 1.2 and 2.8 (Supardan and colleagues, 2019)."], "quench_ps": 13.8, "partly_crystallised": false, "strongest_bragg_peak_of_the_cations": 0.178, "barriers_ev": {"electrons": 0.186, "holes": 2.957}, "r2scan_gap_at_one_k_point_ev": 2.375, "largest_force_left_ev_angstrom": 0.316, "structure_from_learned_potential": {"lattice_angstrom": [[9.228, 5.328, 0.0], [-9.228, 5.328, 0.0], [0.0, 0.0, 46.108]], "sites_fractional": [["Si", 0.0007, 0.5035, 0.5952], ["Si", 0.1667, 0.8348, 0.5946], ["Si", 0.0014, 0.0019, 0.5953], ["Si", 0.1641, 0.3357, 0.5928], ["Si", 0.3339, 0.6695, 0.595], ["Si", 0.339, 0.1775, 0.5957], ["Si", 0.5012, 0.5045, 0.5924], ["Si", 0.6701, 0.8369, 0.5932], ["Si", 0.5031, 0.0034, 0.5975], ["Si", 0.6689, 0.335, 0.5941], ["Si", 0.8283, 0.6648, 0.5959], ["Si", 0.8313, 0.1686, 0.5922], ["C", 0.1674, 0.6697, 0.5808], ["C", 0.335, 0.0048, 0.5832], ["C", 0.1671, 0.1677, 0.5812], ["C", 0.3323, 0.5022, 0.5801], ["C", 0.5015, 0.8366, 0.5817], ["C", 0.5034, 0.3378, 0.5803], ["C", 0.6674, 0.6694, 0.5799], ["C", 0.8373, 0.0036, 0.5806], ["C", 0.6644, 0.1663, 0.58], ["C", 0.8351, 0.5034, 0.581], ["C", 0.9987, 0.8341, 0.5822], ["C", 0.9989, 0.3365, 0.5804], ["Si", 0.1666, 0.6672, 0.54], ["Si", 0.3341, 0.0012, 0.5409], ["Si", 0.1667, 0.1663, 0.54], ["Si", 0.3331, 0.5007, 0.5395], ["Si", 0.5, 0.8341, 0.5404], ["Si", 0.5005, 0.3337, 0.5397], ["Si", 0.6667, 0.6668, 0.5394], ["Si", 0.8343, 0.0005, 0.5395], ["Si", 0.6655, 0.166, 0.5397], ["Si", 0.8338, 0.5008, 0.5402], ["Si", 0.9996, 0.8332, 0.5403], ["Si", 0.9997, 0.3344, 0.5395], ["C", 0.1667, 0.5, 0.5262], ["C", 0.3333, 0.8333, 0.5262], ["C", 0.1667, 1.0, 0.5262], ["C", 0.3333, 0.3333, 0.5262], ["C", 0.5, 0.6667, 0.5262], ["C", 0.5, 0.1667, 0.5262], ["C", 0.6667, 0.5, 0.5262], ["C", 0.8333, 0.8333, 0.5262], ["C", 0.6667, 1.0, 0.5262], ["C", 0.8333, 0.3333, 0.5262], ["C", 0.0, 0.6667, 0.5262], ["C", 0.0, 0.1667, 0.5262], ["Si", 0.1667, 0.5, 0.4851], ["Si", 0.3333, 0.8333, 0.4851], ["Si", 0.1667, 1.0, 0.4851], ["Si", 0.3333, 0.3333, 0.4851], ["Si", 0.5, 0.6667, 0.4851], ["Si", 0.5, 0.1667, 0.4851], ["Si", 0.6667, 0.5, 0.4851], ["Si", 0.8333, 0.8333, 0.4851], ["Si", 0.6667, 1.0, 0.4851], ["Si", 0.8333, 0.3333, 0.4851], ["Si", 0.0, 0.6667, 0.4851], ["Si", 0.0, 0.1667, 0.4851], ["C", 0.1667, 0.6667, 0.4715], ["C", 0.3333, 0.0, 0.4715], ["C", 0.1667, 0.1667, 0.4715], ["C", 0.3333, 0.5, 0.4715], ["C", 0.5, 0.8333, 0.4715], ["C", 0.5, 0.3333, 0.4715], ["C", 0.6667, 0.6667, 0.4715], ["C", 0.8333, 0.0, 0.4715], ["C", 0.6667, 0.1667, 0.4715], ["C", 0.8333, 0.5, 0.4715], ["C", 0.0, 0.8333, 0.4715], ["C", 0.0, 0.3333, 0.4715], ["Si", 0.1667, 0.6667, 0.4305], ["Si", 0.3333, 0.0, 0.4305], ["Si", 0.1667, 0.1667, 0.4305], ["Si", 0.3333, 0.5, 0.4305], ["Si", 0.5, 0.8333, 0.4305], ["Si", 0.5, 0.3333, 0.4305], ["Si", 0.6667, 0.6667, 0.4305], ["Si", 0.8333, 0.0, 0.4305], ["Si", 0.6667, 0.1667, 0.4305], ["Si", 0.8333, 0.5, 0.4305], ["Si", 0.0, 0.8333, 0.4305], ["Si", 0.0, 0.3333, 0.4305], ["C", 1.0, 0.5, 0.417], ["C", 0.1667, 0.8333, 0.417], ["C", 0.0, 0.0, 0.417], ["C", 0.1667, 0.3333, 0.417], ["C", 0.3333, 0.6667, 0.417], ["C", 0.3333, 0.1667, 0.417], ["C", 0.5, 0.5, 0.417], ["C", 0.6667, 0.8333, 0.417], ["C", 0.5, 1.0, 0.417], ["C", 0.6667, 0.3333, 0.417], ["C", 0.8333, 0.6667, 0.417], ["C", 0.8333, 0.1667, 0.417], ["Si", 1.0, 0.5, 0.3759], ["Si", 0.1667, 0.8333, 0.3759], ["Si", 0.0, 0.0, 0.3759], ["Si", 0.1667, 0.3333, 0.3759], ["Si", 0.3333, 0.6667, 0.3759], ["Si", 0.3333, 0.1667, 0.3759], ["Si", 0.5, 0.5, 0.3759], ["Si", 0.6667, 0.8333, 0.3759], ["Si", 0.5, 1.0, 0.3759], ["Si", 0.6667, 0.3333, 0.3759], ["Si", 0.8333, 0.6667, 0.3759], ["Si", 0.8333, 0.1667, 0.3759], ["C", 0.1667, 0.6667, 0.3622], ["C", 0.3333, 0.0, 0.3622], ["C", 0.1667, 0.1667, 0.3622], ["C", 0.3333, 0.5, 0.3622], ["C", 0.5, 0.8333, 0.3622], ["C", 0.5, 0.3333, 0.3622], ["C", 0.6667, 0.6667, 0.3622], ["C", 0.8333, 0.0, 0.3622], ["C", 0.6667, 0.1667, 0.3622], ["C", 0.8333, 0.5, 0.3622], ["C", 0.0, 0.8333, 0.3622], ["C", 0.0, 0.3333, 0.3622], ["H", 0.1667, 0.6667, 0.339], ["H", 0.3333, 0.0, 0.339], ["H", 0.1667, 0.1667, 0.339], ["H", 0.3333, 0.5, 0.339], ["H", 0.5, 0.8333, 0.339], ["H", 0.5, 0.3333, 0.339], ["H", 0.6667, 0.6667, 0.339], ["H", 0.8333, 0.0, 0.339], ["H", 0.6667, 0.1667, 0.339], ["H", 0.8333, 0.5, 0.339], ["H", 0.0, 0.8333, 0.339], ["H", 0.0, 0.3333, 0.339], ["Si", 0.0018, 0.5005, 0.9995], ["Si", 0.1711, 0.8444, 0.9982], ["Si", 0.9981, 0.9979, 0.0009], ["Si", 0.1667, 0.3352, 0.0021], ["Si", 0.3319, 0.6645, 0.0006], ["Si", 0.3383, 0.1703, 0.9997], ["Si", 0.4993, 0.5004, 0.0006], ["Si", 0.6672, 0.8307, 0.0], ["Si", 0.4981, 0.0009, 0.9991], ["Si", 0.6726, 0.337, 0.9991], ["Si", 0.8355, 0.6713, 0.9987], ["Si", 0.8333, 0.1698, 0.0012], ["C", 0.1671, 0.6705, 0.0121], ["C", 0.3366, 0.005, 0.0142], ["C", 0.1679, 0.1669, 0.0129], ["C", 0.3335, 0.5, 0.0148], ["C", 0.5001, 0.8335, 0.0125], ["C", 0.5042, 0.336, 0.013], ["C", 0.6662, 0.6656, 0.014], ["C", 0.8319, 0.0008, 0.0136], ["C", 0.6662, 0.1676, 0.0132], ["C", 0.8365, 0.5035, 0.0127], ["C", 0.0016, 0.8352, 0.0137], ["C", 0.0, 0.3346, 0.015], ["Si", 0.1664, 0.6676, 0.0539], ["Si", 0.3338, 0.0009, 0.0546], ["Si", 0.1669, 0.1662, 0.0545], ["Si", 0.3335, 0.5002, 0.0552], ["Si", 0.4999, 0.8334, 0.0542], ["Si", 0.5012, 0.3337, 0.0544], ["Si", 0.6666, 0.6663, 0.0546], ["Si", 0.8328, 0.9999, 0.0547], ["Si", 0.6662, 0.1668, 0.0544], ["Si", 0.834, 0.5009, 0.0541], ["Si", 0.0004, 0.8335, 0.0544], ["Si", 0.9998, 0.3337, 0.0552], ["C", 0.1667, 0.5, 0.0681], ["C", 0.3333, 0.8333, 0.0681], ["C", 0.1667, 1.0, 0.0681], ["C", 0.3333, 0.3333, 0.0681], ["C", 0.5, 0.6667, 0.0681], ["C", 0.5, 0.1667, 0.0681], ["C", 0.6667, 0.5, 0.0681], ["C", 0.8333, 0.8333, 0.0681], ["C", 0.6667, 1.0, 0.0681], ["C", 0.8333, 0.3333, 0.0681], ["C", 0.0, 0.6667, 0.0681], ["C", 0.0, 0.1667, 0.0681], ["Si", 0.1667, 0.5, 0.1092], ["Si", 0.3333, 0.8333, 0.1092], ["Si", 0.1667, 1.0, 0.1092], ["Si", 0.3333, 0.3333, 0.1092], ["Si", 0.5, 0.6667, 0.1092], ["Si", 0.5, 0.1667, 0.1092], ["Si", 0.6667, 0.5, 0.1092], ["Si", 0.8333, 0.8333, 0.1092], ["Si", 0.6667, 1.0, 0.1092], ["Si", 0.8333, 0.3333, 0.1092], ["Si", 0.0, 0.6667, 0.1092], ["Si", 0.0, 0.1667, 0.1092], ["C", 0.1667, 0.6667, 0.1229], ["C", 0.3333, 0.0, 0.1229], ["C", 0.1667, 0.1667, 0.1229], ["C", 0.3333, 0.5, 0.1229], ["C", 0.5, 0.8333, 0.1229], ["C", 0.5, 0.3333, 0.1229], ["C", 0.6667, 0.6667, 0.1229], ["C", 0.8333, 0.0, 0.1229], ["C", 0.6667, 0.1667, 0.1229], ["C", 0.8333, 0.5, 0.1229], ["C", 0.0, 0.8333, 0.1229], ["C", 0.0, 0.3333, 0.1229], ["Si", 0.1667, 0.6667, 0.1638], ["Si", 0.3333, 0.0, 0.1638], ["Si", 0.1667, 0.1667, 0.1638], ["Si", 0.3333, 0.5, 0.1638], ["Si", 0.5, 0.8333, 0.1638], ["Si", 0.5, 0.3333, 0.1638], ["Si", 0.6667, 0.6667, 0.1638], ["Si", 0.8333, 0.0, 0.1638], ["Si", 0.6667, 0.1667, 0.1638], ["Si", 0.8333, 0.5, 0.1638], ["Si", 0.0, 0.8333, 0.1638], ["Si", 0.0, 0.3333, 0.1638], ["C", 1.0, 0.5, 0.1774], ["C", 0.1667, 0.8333, 0.1774], ["C", 0.0, 0.0, 0.1774], ["C", 0.1667, 0.3333, 0.1774], ["C", 0.3333, 0.6667, 0.1774], ["C", 0.3333, 0.1667, 0.1774], ["C", 0.5, 0.5, 0.1774], ["C", 0.6667, 0.8333, 0.1774], ["C", 0.5, 1.0, 0.1774], ["C", 0.6667, 0.3333, 0.1774], ["C", 0.8333, 0.6667, 0.1774], ["C", 0.8333, 0.1667, 0.1774], ["Si", 1.0, 0.5, 0.2184], ["Si", 0.1667, 0.8333, 0.2184], ["Si", 0.0, 0.0, 0.2184], ["Si", 0.1667, 0.3333, 0.2184], ["Si", 0.3333, 0.6667, 0.2184], ["Si", 0.3333, 0.1667, 0.2184], ["Si", 0.5, 0.5, 0.2184], ["Si", 0.6667, 0.8333, 0.2184], ["Si", 0.5, 1.0, 0.2184], ["Si", 0.6667, 0.3333, 0.2184], ["Si", 0.8333, 0.6667, 0.2184], ["Si", 0.8333, 0.1667, 0.2184], ["C", 0.1667, 0.6667, 0.2321], ["C", 0.3333, 0.0, 0.2321], ["C", 0.1667, 0.1667, 0.2321], ["C", 0.3333, 0.5, 0.2321], ["C", 0.5, 0.8333, 0.2321], ["C", 0.5, 0.3333, 0.2321], ["C", 0.6667, 0.6667, 0.2321], ["C", 0.8333, 0.0, 0.2321], ["C", 0.6667, 0.1667, 0.2321], ["C", 0.8333, 0.5, 0.2321], ["C", 0.0, 0.8333, 0.2321], ["C", 0.0, 0.3333, 0.2321], ["H", 0.1667, 0.6667, 0.2553], ["H", 0.3333, 0.0, 0.2553], ["H", 0.1667, 0.1667, 0.2553], ["H", 0.3333, 0.5, 0.2553], ["H", 0.5, 0.8333, 0.2553], ["H", 0.5, 0.3333, 0.2553], ["H", 0.6667, 0.6667, 0.2553], ["H", 0.8333, 0.0, 0.2553], ["H", 0.6667, 0.1667, 0.2553], ["H", 0.8333, 0.5, 0.2553], ["H", 0.0, 0.8333, 0.2553], ["H", 0.0, 0.3333, 0.2553], ["O", 0.9157, 0.7462, 0.8662], ["O", 0.307, 0.3619, 0.7799], ["O", 0.9904, 0.4178, 0.7073], ["Be", 0.4865, 0.2597, 0.7833], ["Be", 0.7651, 0.2665, 0.6426], ["O", 0.4908, 0.8261, 0.9214], ["Ga", 0.5773, 0.0176, 0.7267], ["O", 0.9795, 0.1932, 0.6744], ["O", 0.7639, 0.2555, 0.6753], ["Ga", 0.931, 0.6825, 0.7666], ["O", 0.2865, 0.3266, 0.6706], ["O", 0.6803, 0.3278, 0.6287], ["O", 0.222, 0.8709, 0.8673], ["O", 0.5337, 0.6434, 0.6803], ["O", 0.5414, 0.3736, 0.9204], ["O", 0.0032, 0.6611, 0.7304], ["O", 0.0174, 0.1811, 0.9121], ["Be", 0.6428, 0.8205, 0.6914], ["Be", 0.8879, 0.5925, 0.8679], ["Ga", 0.1679, 0.5727, 0.8865], ["Be", 0.0359, 0.9148, 0.7908], ["Ga", 0.0921, 0.9223, 0.6563], ["O", 0.8567, 0.8595, 0.9163], ["O", 0.2936, 0.3229, 0.8998], ["O", 0.991, 0.5532, 0.8836], ["O", 0.8787, 0.0686, 0.8215], ["Be", 0.1283, 0.7639, 0.7077], ["O", 0.635, 0.8613, 0.7865], ["Ga", 0.1738, 0.3935, 0.8347], ["Be", 0.96, 0.0207, 0.899], ["Be", 0.0377, 0.1191, 0.8164], ["Be", 0.153, 0.3391, 0.9022], ["O", 0.6985, 0.3408, 0.9637], ["Ga", 0.6584, 0.6737, 0.649], ["O", 0.1738, 0.216, 0.837], ["Ga", 0.8552, 0.3493, 0.8796], ["Ga", 0.5021, 0.6782, 0.9445], ["Ga", 0.5695, 0.3427, 0.8511], ["Ga", 0.7441, 0.3135, 0.768], ["Ga", 0.0838, 0.5305, 0.7927], ["Ga", 0.8448, 0.7018, 0.7042], ["O", 0.4085, 0.1435, 0.8642], ["Ga", 0.2956, 0.9507, 0.7602], ["Be", 0.8465, 0.3372, 0.9504], ["Ga", 0.2974, 0.485, 0.7517], ["Be", 0.4221, 0.4895, 0.7996], ["O", 0.1016, 0.0127, 0.885], ["Be", 0.3244, 0.0191, 0.9499], ["O", 0.5089, 0.0089, 0.6325], ["O", 0.6699, 0.8144, 0.9644], ["O", 0.4807, 0.973, 0.7626], ["O", 0.787, 0.3222, 0.9174], ["Be", 0.0751, 0.8672, 0.8727], ["O", 0.1069, 0.3879, 0.871], ["O", 0.4942, 0.0432, 0.6926], ["Be", 0.4622, 0.9416, 0.9326], ["Be", 0.3399, 0.3681, 0.6378], ["O", 0.6933, 0.8432, 0.6285], ["O", 0.1559, 0.3375, 0.9662], ["O", 0.0249, 0.3455, 0.8079], ["Be", 0.4579, 0.7255, 0.8961], ["Ga", 0.1677, 0.6601, 0.6486], ["O", 0.2588, 0.0548, 0.675], ["O", 0.1538, 0.6305, 0.8265], ["O", 0.3488, 0.2199, 0.6302], ["O", 0.0095, 0.5063, 0.6308], ["O", 0.8453, 0.1885, 0.9649], ["O", 0.177, 0.3392, 0.6282], ["O", 0.4979, 0.5543, 0.7403], ["Be", 0.835, 0.0818, 0.8527], ["Be", 0.1283, 0.2766, 0.6598], ["O", 0.7891, 0.813, 0.6827], ["O", 0.1917, 0.8844, 0.9643], ["O", 0.4465, 0.9588, 0.822], ["O", 0.9977, 0.0004, 0.633], ["O", 0.2552, 0.907, 0.722], ["Be", 0.614, 0.527, 0.7608], ["O", 0.4821, 0.4897, 0.9647], ["O", 0.5082, 0.6143, 0.9066], ["Be", 0.3347, 0.0058, 0.6965], ["O", 0.3496, 0.7029, 0.8714], ["O", 0.3437, 0.1395, 0.7702], ["O", 0.4867, 0.3188, 0.691], ["O", 0.8243, 0.167, 0.6279], ["O", 0.8391, 0.694, 0.9643], ["Ga", 0.3017, 0.7946, 0.8407], ["O", 0.8844, 0.7875, 0.7983], ["Be", 0.9263, 0.5157, 0.7132], ["O", 0.0873, 0.0747, 0.789], ["O", 0.7235, 0.1669, 0.7924], ["Ga", 0.9989, 0.1676, 0.95], ["Be", 0.6657, 0.3514, 0.9298], ["Ga", 0.7772, 0.7943, 0.8795], ["Be", 0.4446, 0.0956, 0.832], ["Be", 0.5562, 0.0054, 0.6636], ["O", 0.4929, 0.5079, 0.6283], ["O", 0.585, 0.5869, 0.7917], ["O", 0.1811, 0.4846, 0.9197], ["O", 0.375, 0.0061, 0.9179], ["O", 0.6653, 0.9596, 0.6738], ["O", 0.1192, 0.8401, 0.7788], ["O", 0.0245, 0.791, 0.6855], ["O", 0.156, 0.8226, 0.6312], ["Ga", 0.6501, 0.3059, 0.6975], ["Be", 0.4947, 0.5761, 0.8488], ["O", 0.6418, 0.725, 0.8481], ["O", 0.8376, 0.9867, 0.8754], ["O", 0.2563, 0.463, 0.7132], ["Ga", 0.2456, 0.187, 0.8714], ["O", 0.8083, 0.6612, 0.631], ["Ga", 0.6234, 0.756, 0.7529], ["Be", 0.4464, 0.3412, 0.9478], ["Ga", 0.4244, 0.4663, 0.6974], ["O", 0.7557, 0.4388, 0.8613], ["O", 0.77, 0.6884, 0.7454], ["O", 0.5104, 0.2449, 0.8163], ["O", 0.9769, 0.9957, 0.965], ["Be", 0.4656, 0.4437, 0.8993], ["Be", 0.8457, 0.8266, 0.9489], ["Be", 0.3544, 0.2174, 0.6675], ["O", 0.4978, 0.451, 0.8645], ["O", 0.3671, 0.527, 0.8267], ["Be", 0.5829, 0.9937, 0.7904], ["O", 0.3229, 0.6358, 0.9651], ["O", 0.2246, 0.5912, 0.7654], ["O", 0.1874, 0.6671, 0.6881], ["O", 0.8091, 0.2117, 0.852], ["Be", 0.1553, 0.5224, 0.7039], ["O", 0.6181, 0.8663, 0.7238], ["Be", 0.2376, 0.1908, 0.7791], ["Be", 0.1657, 0.4951, 0.9522], ["Ga", 0.8346, 0.024, 0.653], ["O", 0.6104, 0.3793, 0.7654], ["Be", 0.3348, 0.0017, 0.8866], ["O", 0.3248, 0.6716, 0.6302], ["Be", 0.9113, 0.2827, 0.6876], ["Ga", 0.7134, 0.7745, 0.8103], ["O", 0.7837, 0.5027, 0.7018], ["O", 0.9022, 0.4992, 0.7791], ["Be", 0.8567, 0.2084, 0.8152], ["O", 0.0051, 0.4765, 0.9638], ["O", 0.3568, 0.1834, 0.9634], ["O", 0.4819, 0.0026, 0.9641], ["O", 0.6952, 0.2225, 0.7313]]}, "structure_after_r2scan": {"lattice_angstrom": [[9.228, 5.328, 0.0], [-9.228, 5.328, 0.0], [0.0, 0.0, 46.108]], "sites_fractional": [["Si", 0.0, 0.5004, 0.595], ["Si", 0.1652, 0.8318, 0.5941], ["Si", 0.0009, 0.9989, 0.595], ["Si", 0.1633, 0.3325, 0.5929], ["Si", 0.3335, 0.6671, 0.5948], ["Si", 0.3375, 0.1727, 0.5945], ["Si", 0.4987, 0.5, 0.5921], ["Si", 0.6686, 0.834, 0.5932], ["Si", 0.5022, 0.0001, 0.5972], ["Si", 0.669, 0.3321, 0.5941], ["Si", 0.829, 0.6625, 0.5952], ["Si", 0.8302, 0.1638, 0.5926], ["C", 0.167, 0.6674, 0.5807], ["C", 0.3341, 0.0012, 0.5829], ["C", 0.166, 0.1652, 0.5809], ["C", 0.3311, 0.4996, 0.5801], ["C", 0.5009, 0.834, 0.5816], ["C", 0.5031, 0.335, 0.5801], ["C", 0.6658, 0.6662, 0.5801], ["C", 0.8361, 0.9999, 0.5806], ["C", 0.6643, 0.1635, 0.58], ["C", 0.8345, 0.5008, 0.5809], ["C", 0.9982, 0.8318, 0.5817], ["C", 0.9975, 0.3327, 0.5807], ["Si", 0.1665, 0.6666, 0.5399], ["Si", 0.3339, 0.0003, 0.5406], ["Si", 0.1662, 0.1658, 0.5398], ["Si", 0.3328, 0.5002, 0.5395], ["Si", 0.5, 0.8336, 0.5403], ["Si", 0.5008, 0.3334, 0.5396], ["Si", 0.6664, 0.6662, 0.5395], ["Si", 0.8341, 0.0, 0.5396], ["Si", 0.6656, 0.1656, 0.5397], ["Si", 0.8338, 0.5003, 0.5401], ["Si", 0.9995, 0.8329, 0.5401], ["Si", 0.9994, 0.3335, 0.5397], ["C", 0.1667, 0.5, 0.5262], ["C", 0.3333, 0.8333, 0.5262], ["C", 0.1667, 1.0, 0.5262], ["C", 0.3333, 0.3333, 0.5262], ["C", 0.5, 0.6667, 0.5262], ["C", 0.5, 0.1667, 0.5262], ["C", 0.6667, 0.5, 0.5262], ["C", 0.8333, 0.8333, 0.5262], ["C", 0.6667, 1.0, 0.5262], ["C", 0.8333, 0.3333, 0.5262], ["C", 0.0, 0.6667, 0.5262], ["C", 0.0, 0.1667, 0.5262], ["Si", 0.1667, 0.5, 0.4851], ["Si", 0.3333, 0.8333, 0.4851], ["Si", 0.1667, 1.0, 0.4851], ["Si", 0.3333, 0.3333, 0.4851], ["Si", 0.5, 0.6667, 0.4851], ["Si", 0.5, 0.1667, 0.4851], ["Si", 0.6667, 0.5, 0.4851], ["Si", 0.8333, 0.8333, 0.4851], ["Si", 0.6667, 1.0, 0.4851], ["Si", 0.8333, 0.3333, 0.4851], ["Si", 0.0, 0.6667, 0.4851], ["Si", 0.0, 0.1667, 0.4851], ["C", 0.1667, 0.6667, 0.4715], ["C", 0.3333, 0.0, 0.4715], ["C", 0.1667, 0.1667, 0.4715], ["C", 0.3333, 0.5, 0.4715], ["C", 0.5, 0.8333, 0.4715], ["C", 0.5, 0.3333, 0.4715], ["C", 0.6667, 0.6667, 0.4715], ["C", 0.8333, 0.0, 0.4715], ["C", 0.6667, 0.1667, 0.4715], ["C", 0.8333, 0.5, 0.4715], ["C", 0.0, 0.8333, 0.4715], ["C", 0.0, 0.3333, 0.4715], ["Si", 0.1667, 0.6667, 0.4305], ["Si", 0.3333, 0.0, 0.4305], ["Si", 0.1667, 0.1667, 0.4305], ["Si", 0.3333, 0.5, 0.4305], ["Si", 0.5, 0.8333, 0.4305], ["Si", 0.5, 0.3333, 0.4305], ["Si", 0.6667, 0.6667, 0.4305], ["Si", 0.8333, 0.0, 0.4305], ["Si", 0.6667, 0.1667, 0.4305], ["Si", 0.8333, 0.5, 0.4305], ["Si", 0.0, 0.8333, 0.4305], ["Si", 0.0, 0.3333, 0.4305], ["C", 1.0, 0.5, 0.417], ["C", 0.1667, 0.8333, 0.417], ["C", 0.0, 0.0, 0.417], ["C", 0.1667, 0.3333, 0.417], ["C", 0.3333, 0.6667, 0.417], ["C", 0.3333, 0.1667, 0.417], ["C", 0.5, 0.5, 0.417], ["C", 0.6667, 0.8333, 0.417], ["C", 0.5, 1.0, 0.417], ["C", 0.6667, 0.3333, 0.417], ["C", 0.8333, 0.6667, 0.417], ["C", 0.8333, 0.1667, 0.417], ["Si", 1.0, 0.5, 0.3759], ["Si", 0.1667, 0.8333, 0.3759], ["Si", 0.0, 0.0, 0.3759], ["Si", 0.1667, 0.3333, 0.3759], ["Si", 0.3333, 0.6667, 0.3759], ["Si", 0.3333, 0.1667, 0.3759], ["Si", 0.5, 0.5, 0.3759], ["Si", 0.6667, 0.8333, 0.3759], ["Si", 0.5, 1.0, 0.3759], ["Si", 0.6667, 0.3333, 0.3759], ["Si", 0.8333, 0.6667, 0.3759], ["Si", 0.8333, 0.1667, 0.3759], ["C", 0.1667, 0.6667, 0.3622], ["C", 0.3333, 0.0, 0.3622], ["C", 0.1667, 0.1667, 0.3622], ["C", 0.3333, 0.5, 0.3622], ["C", 0.5, 0.8333, 0.3622], ["C", 0.5, 0.3333, 0.3622], ["C", 0.6667, 0.6667, 0.3622], ["C", 0.8333, 0.0, 0.3622], ["C", 0.6667, 0.1667, 0.3622], ["C", 0.8333, 0.5, 0.3622], ["C", 0.0, 0.8333, 0.3622], ["C", 0.0, 0.3333, 0.3622], ["H", 0.1667, 0.6667, 0.339], ["H", 0.3333, 0.0, 0.339], ["H", 0.1667, 0.1667, 0.339], ["H", 0.3333, 0.5, 0.339], ["H", 0.5, 0.8333, 0.339], ["H", 0.5, 0.3333, 0.339], ["H", 0.6667, 0.6667, 0.339], ["H", 0.8333, 0.0, 0.339], ["H", 0.6667, 0.1667, 0.339], ["H", 0.8333, 0.5, 0.339], ["H", 0.0, 0.8333, 0.339], ["H", 0.0, 0.3333, 0.339], ["Si", 0.0004, 0.4985, 0.9996], ["Si", 0.1688, 0.8418, 0.9986], ["Si", 0.997, 0.9961, 0.0013], ["Si", 0.1651, 0.3324, 0.0023], ["Si", 0.3308, 0.6628, 0.0007], ["Si", 0.3368, 0.1684, 0.9997], ["Si", 0.4981, 0.4991, 0.0004], ["Si", 0.6655, 0.8292, 0.0004], ["Si", 0.4963, 0.9986, 0.9991], ["Si", 0.6712, 0.3352, 0.9991], ["Si", 0.834, 0.6694, 0.999], ["Si", 0.832, 0.1677, 0.0014], ["C", 0.166, 0.6689, 0.0121], ["C", 0.3354, 0.0033, 0.0142], ["C", 0.1671, 0.1651, 0.0131], ["C", 0.3324, 0.4982, 0.0147], ["C", 0.4988, 0.8321, 0.0126], ["C", 0.503, 0.3347, 0.0127], ["C", 0.6648, 0.664, 0.014], ["C", 0.8307, 0.9993, 0.0138], ["C", 0.6646, 0.1657, 0.013], ["C", 0.8351, 0.5016, 0.0126], ["C", 0.0002, 0.8332, 0.014], ["C", 0.9989, 0.3329, 0.0151], ["Si", 0.1661, 0.6672, 0.0539], ["Si", 0.3337, 0.0007, 0.0545], ["Si", 0.1669, 0.1658, 0.0546], ["Si", 0.3334, 0.4998, 0.0551], ["Si", 0.4996, 0.8331, 0.0542], ["Si", 0.501, 0.3336, 0.0543], ["Si", 0.6662, 0.6658, 0.0546], ["Si", 0.8324, 0.9995, 0.0548], ["Si", 0.6659, 0.1664, 0.0543], ["Si", 0.8338, 0.5005, 0.0541], ["Si", 0.0002, 0.8331, 0.0545], ["Si", 0.9996, 0.3334, 0.0552], ["C", 0.1667, 0.5, 0.0681], ["C", 0.3333, 0.8333, 0.0681], ["C", 0.1667, 1.0, 0.0681], ["C", 0.3333, 0.3333, 0.0681], ["C", 0.5, 0.6667, 0.0681], ["C", 0.5, 0.1667, 0.0681], ["C", 0.6667, 0.5, 0.0681], ["C", 0.8333, 0.8333, 0.0681], ["C", 0.6667, 1.0, 0.0681], ["C", 0.8333, 0.3333, 0.0681], ["C", 0.0, 0.6667, 0.0681], ["C", 0.0, 0.1667, 0.0681], ["Si", 0.1667, 0.5, 0.1092], ["Si", 0.3333, 0.8333, 0.1092], ["Si", 0.1667, 1.0, 0.1092], ["Si", 0.3333, 0.3333, 0.1092], ["Si", 0.5, 0.6667, 0.1092], ["Si", 0.5, 0.1667, 0.1092], ["Si", 0.6667, 0.5, 0.1092], ["Si", 0.8333, 0.8333, 0.1092], ["Si", 0.6667, 1.0, 0.1092], ["Si", 0.8333, 0.3333, 0.1092], ["Si", 0.0, 0.6667, 0.1092], ["Si", 0.0, 0.1667, 0.1092], ["C", 0.1667, 0.6667, 0.1229], ["C", 0.3333, 0.0, 0.1229], ["C", 0.1667, 0.1667, 0.1229], ["C", 0.3333, 0.5, 0.1229], ["C", 0.5, 0.8333, 0.1229], ["C", 0.5, 0.3333, 0.1229], ["C", 0.6667, 0.6667, 0.1229], ["C", 0.8333, 0.0, 0.1229], ["C", 0.6667, 0.1667, 0.1229], ["C", 0.8333, 0.5, 0.1229], ["C", 0.0, 0.8333, 0.1229], ["C", 0.0, 0.3333, 0.1229], ["Si", 0.1667, 0.6667, 0.1638], ["Si", 0.3333, 0.0, 0.1638], ["Si", 0.1667, 0.1667, 0.1638], ["Si", 0.3333, 0.5, 0.1638], ["Si", 0.5, 0.8333, 0.1638], ["Si", 0.5, 0.3333, 0.1638], ["Si", 0.6667, 0.6667, 0.1638], ["Si", 0.8333, 0.0, 0.1638], ["Si", 0.6667, 0.1667, 0.1638], ["Si", 0.8333, 0.5, 0.1638], ["Si", 0.0, 0.8333, 0.1638], ["Si", 0.0, 0.3333, 0.1638], ["C", 1.0, 0.5, 0.1774], ["C", 0.1667, 0.8333, 0.1774], ["C", 0.0, 0.0, 0.1774], ["C", 0.1667, 0.3333, 0.1774], ["C", 0.3333, 0.6667, 0.1774], ["C", 0.3333, 0.1667, 0.1774], ["C", 0.5, 0.5, 0.1774], ["C", 0.6667, 0.8333, 0.1774], ["C", 0.5, 1.0, 0.1774], ["C", 0.6667, 0.3333, 0.1774], ["C", 0.8333, 0.6667, 0.1774], ["C", 0.8333, 0.1667, 0.1774], ["Si", 1.0, 0.5, 0.2184], ["Si", 0.1667, 0.8333, 0.2184], ["Si", 0.0, 0.0, 0.2184], ["Si", 0.1667, 0.3333, 0.2184], ["Si", 0.3333, 0.6667, 0.2184], ["Si", 0.3333, 0.1667, 0.2184], ["Si", 0.5, 0.5, 0.2184], ["Si", 0.6667, 0.8333, 0.2184], ["Si", 0.5, 1.0, 0.2184], ["Si", 0.6667, 0.3333, 0.2184], ["Si", 0.8333, 0.6667, 0.2184], ["Si", 0.8333, 0.1667, 0.2184], ["C", 0.1667, 0.6667, 0.2321], ["C", 0.3333, 0.0, 0.2321], ["C", 0.1667, 0.1667, 0.2321], ["C", 0.3333, 0.5, 0.2321], ["C", 0.5, 0.8333, 0.2321], ["C", 0.5, 0.3333, 0.2321], ["C", 0.6667, 0.6667, 0.2321], ["C", 0.8333, 0.0, 0.2321], ["C", 0.6667, 0.1667, 0.2321], ["C", 0.8333, 0.5, 0.2321], ["C", 0.0, 0.8333, 0.2321], ["C", 0.0, 0.3333, 0.2321], ["H", 0.1667, 0.6667, 0.2553], ["H", 0.3333, 0.0, 0.2553], ["H", 0.1667, 0.1667, 0.2553], ["H", 0.3333, 0.5, 0.2553], ["H", 0.5, 0.8333, 0.2553], ["H", 0.5, 0.3333, 0.2553], ["H", 0.6667, 0.6667, 0.2553], ["H", 0.8333, 0.0, 0.2553], ["H", 0.6667, 0.1667, 0.2553], ["H", 0.8333, 0.5, 0.2553], ["H", 0.0, 0.8333, 0.2553], ["H", 0.0, 0.3333, 0.2553], ["O", 0.8828, 0.7265, 0.87], ["O", 0.289, 0.3448, 0.7793], ["O", 0.9959, 0.4164, 0.7044], ["Be", 0.4799, 0.2356, 0.7874], ["Be", 0.7539, 0.2474, 0.6422], ["O", 0.481, 0.8157, 0.9213], ["Ga", 0.5748, 0.0004, 0.7247], ["O", 0.9785, 0.1842, 0.6743], ["O", 0.7637, 0.2454, 0.675], ["Ga", 0.9326, 0.6757, 0.7637], ["O", 0.2841, 0.3097, 0.6702], ["O", 0.6812, 0.3224, 0.6285], ["O", 0.1864, 0.8418, 0.8702], ["O", 0.5778, 0.6303, 0.6834], ["O", 0.5392, 0.3689, 0.9196], ["O", 0.0193, 0.6464, 0.7313], ["O", 0.0124, 0.1753, 0.9122], ["Be", 0.657, 0.8194, 0.6931], ["Be", 0.8644, 0.5767, 0.8715], ["Ga", 0.1539, 0.5715, 0.8907], ["Be", 0.0262, 0.9093, 0.7908], ["Ga", 0.0821, 0.9094, 0.6564], ["O", 0.8488, 0.856, 0.9182], ["O", 0.2903, 0.3264, 0.8974], ["O", 0.9789, 0.5509, 0.886], ["O", 0.8695, 0.0478, 0.8244], ["Be", 0.1254, 0.7584, 0.708], ["O", 0.6532, 0.8772, 0.7873], ["Ga", 0.17, 0.4081, 0.837], ["Be", 0.9414, 0.0082, 0.8998], ["Be", 0.038, 0.1426, 0.8149], ["Be", 0.1464, 0.335, 0.9026], ["O", 0.6958, 0.3383, 0.9635], ["Ga", 0.6547, 0.6615, 0.6467], ["O", 0.1626, 0.2233, 0.8385], ["Ga", 0.8605, 0.3424, 0.88], ["Ga", 0.5029, 0.6767, 0.9446], ["Ga", 0.5588, 0.3224, 0.8532], ["Ga", 0.739, 0.3054, 0.767], ["Ga", 0.0756, 0.4988, 0.79], ["Ga", 0.8321, 0.7005, 0.7016], ["O", 0.3782, 0.1228, 0.8659], ["Ga", 0.2932, 0.94, 0.7616], ["Be", 0.8439, 0.332, 0.9506], ["Ga", 0.2918, 0.4531, 0.7457], ["Be", 0.3894, 0.4973, 0.7943], ["O", 0.0789, 0.0017, 0.884], ["Be", 0.3206, 0.013, 0.9505], ["O", 0.5087, 0.0038, 0.6323], ["O", 0.6677, 0.8136, 0.9647], ["O", 0.4831, 0.9658, 0.7615], ["O", 0.7854, 0.3132, 0.9177], ["Be", 0.0436, 0.848, 0.875], ["O", 0.0846, 0.3838, 0.8731], ["O", 0.4815, 0.0201, 0.6925], ["Be", 0.4523, 0.9315, 0.9328], ["Be", 0.3363, 0.3561, 0.6373], ["O", 0.6882, 0.8344, 0.6288], ["O", 0.1539, 0.3326, 0.9664], ["O", 0.0151, 0.3133, 0.8079], ["Be", 0.4494, 0.719, 0.8952], ["Ga", 0.1681, 0.6591, 0.6473], ["O", 0.2535, 0.0395, 0.6741], ["O", 0.1413, 0.5867, 0.8262], ["O", 0.3459, 0.2106, 0.6291], ["O", 0.0103, 0.504, 0.6305], ["O", 0.8434, 0.185, 0.965], ["O", 0.1771, 0.3345, 0.6284], ["O", 0.4546, 0.4376, 0.733], ["Be", 0.8246, 0.072, 0.8555], ["Be", 0.1264, 0.265, 0.6594], ["O", 0.8128, 0.8455, 0.6819], ["O", 0.1867, 0.8804, 0.9647], ["O", 0.3859, 0.9284, 0.8232], ["O", 0.9983, 0.9953, 0.6324], ["O", 0.2466, 0.9045, 0.7232], ["Be", 0.5509, 0.4648, 0.7591], ["O", 0.4823, 0.4889, 0.964], ["O", 0.5269, 0.6245, 0.9044], ["Be", 0.3277, 0.9958, 0.697], ["O", 0.3301, 0.6891, 0.8728], ["O", 0.3378, 0.1251, 0.7728], ["O", 0.4947, 0.3008, 0.6841], ["O", 0.8188, 0.154, 0.6282], ["O", 0.8363, 0.6904, 0.9647], ["Ga", 0.2636, 0.7657, 0.8422], ["O", 0.8703, 0.7893, 0.7975], ["Be", 0.9312, 0.513, 0.712], ["O", 0.0804, 0.0709, 0.7904], ["O", 0.7247, 0.161, 0.7918], ["Ga", 0.9959, 0.1631, 0.9503], ["Be", 0.6636, 0.3439, 0.9294], ["Ga", 0.7406, 0.7714, 0.8844], ["Be", 0.4077, 0.0693, 0.8344], ["Be", 0.5441, 0.9874, 0.6636], ["O", 0.4882, 0.5007, 0.6283], ["O", 0.5402, 0.5847, 0.7778], ["O", 0.1828, 0.4804, 0.9209], ["O", 0.361, 0.9911, 0.9181], ["O", 0.6543, 0.9464, 0.6753], ["O", 0.1084, 0.832, 0.779], ["O", 0.0163, 0.7801, 0.6863], ["O", 0.1514, 0.8172, 0.6306], ["Ga", 0.6564, 0.3038, 0.6961], ["Be", 0.5028, 0.5714, 0.8448], ["O", 0.6377, 0.7272, 0.8466], ["O", 0.8067, 0.9693, 0.8783], ["O", 0.2742, 0.4886, 0.7078], ["Ga", 0.2263, 0.1764, 0.8714], ["O", 0.8111, 0.6594, 0.6306], ["Ga", 0.6542, 0.7593, 0.7575], ["Be", 0.4488, 0.3396, 0.9478], ["Ga", 0.4324, 0.4451, 0.6941], ["O", 0.746, 0.4188, 0.863], ["O", 0.7931, 0.7085, 0.742], ["O", 0.5007, 0.2182, 0.8196], ["O", 0.9758, 0.9932, 0.9655], ["Be", 0.4658, 0.4401, 0.8972], ["Be", 0.8441, 0.8255, 0.9503], ["Be", 0.355, 0.1981, 0.6644], ["O", 0.5071, 0.4523, 0.8632], ["O", 0.3662, 0.522, 0.8259], ["Be", 0.6058, 0.9957, 0.7846], ["O", 0.322, 0.6328, 0.9652], ["O", 0.2341, 0.5579, 0.7676], ["O", 0.19, 0.6748, 0.6866], ["O", 0.8043, 0.2026, 0.8516], ["Be", 0.1604, 0.5301, 0.701], ["O", 0.6218, 0.8481, 0.726], ["Be", 0.2319, 0.1803, 0.7798], ["Be", 0.1649, 0.4891, 0.9534], ["Ga", 0.8297, 0.0082, 0.6549], ["O", 0.6034, 0.3644, 0.7714], ["Be", 0.3049, 0.9795, 0.8877], ["O", 0.3266, 0.669, 0.63], ["Be", 0.914, 0.2779, 0.6861], ["Ga", 0.7551, 0.8452, 0.8167], ["O", 0.7854, 0.5008, 0.7029], ["O", 0.9012, 0.4871, 0.7777], ["Be", 0.8445, 0.1996, 0.8168], ["O", 0.0037, 0.4732, 0.9639], ["O", 0.3563, 0.1809, 0.9632], ["O", 0.477, 0.9969, 0.9639], ["O", 0.6878, 0.2127, 0.7307]]}, "definitions": "The barrier for holes is the channel's valence edge less the insulator's, and that for electrons is the insulator's conduction edge less the channel's. By our own rule, the glass's valence edge passes over one filled level for every 20 anions, which in oxides usually puts it 0.2 to 0.7 eV under the highest, and with nitrogen can put it further. Its conduction edge passes over up to as many empty levels that are spread over fewer than ten atoms.", "run_times": ["r²SCAN and HSE06 on the channel's crystal (8 atoms): 8 s on 16 vCPUs (Intel Xeon).", "melt, quench and vibrations of the glass with PET-MAD, 6 runs (132 atoms): 1,342 to 3,944 s each on 4 vCPUs (AMD EPYC, Intel Xeon).", "r²SCAN relaxation of the glass in the DFT code, 6 runs (132 atoms): 163 to 310 s each on 16 vCPUs (AMD EPYC, Intel Xeon).", "levels of the glass in the DFT code, once with HSE06 and twice with dielectric-dependent PBE0, 6 runs (132 atoms): 235 to 368 s each on 16 vCPUs (AMD EPYC).", "melt and quench of the insulator on the channel with PET-MAD, 10 runs (312 atoms): 1,111 to 2,030 s each on 16 vCPUs (AMD EPYC, Intel Xeon).", "r²SCAN relaxation of the stack in the DFT code, 10 runs (408 atoms): 154 to 511 s each on 16 vCPUs (AMD EPYC, Intel Xeon)."]}